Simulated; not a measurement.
{"formula": "Ba3Sn2", "space_group": "P4_32_12", "property": "surface energy and band edges", "of": {"face": "(0 0 1)", "termination": "Ba, with Sn at 1.20 Å beneath it as cut"}, "method": {"name": "r²SCAN on a slab, with HSE06 for the band edges that are marked so", "program": "dft", "known_error": "In our tests on ten faces, ionisation energies were on average 0.4 eV off in HSE06 and 0.8 in r²SCAN, and up to 1.1 and 1.7 too low (MgO), and seven faces' affinities 0.3 and 0.4 eV off on average, and up to 0.9 and 1.2; the surface energy is untested."}, "notes": ["The band edges are the crystal's own, and leave out the face's states in the gap.", "The cut breaks 17.9 Ba–Sn (3.70 to 3.95 Å) bonds per nm², besides 9.0 Ba–Ba (3.66 to 4.03 Å) contacts, for the two new faces together.", "The slab is bare and stoichiometric. A learned potential (PET-OMat) chose its cut and starting positions, from which r²SCAN relaxed it, with its middle held. A reconstruction may have been missed.", "The values leave out spin–orbit coupling."], "values": {"surface_energy_J_per_m2": 0.59, "ionisation_energy_eV": 2.16, "electron_affinity_eV": 1.51, "ionisation_energy_hse06_eV": 2.24, "electron_affinity_hse06_eV": 1.49, "gap_at_face_eV": 0.25, "filled_surface_states_above_valence_top_eV": 0.14, "empty_surface_states_below_conduction_bottom_eV": 0.26, "tensile_surface_stress_averaged_over_directions_N_per_m": 0.2, "outer_atoms_move_out_from_slab_middle_A": {"Ba": -0.21}}, "structure": {"cell": {"a": 6.68, "c": 18.021}, "sites": [["Ba", "4a", 0.1765, 0.1765, 0], ["Ba", "8b", 0.0834, 0.3411, 0.386], ["Sn", "8b", 0.0851, 0.1723, 0.7974]], "relaxed_in": "r²SCAN", "starting_structure": "a calculated one from the Materials Project", "slab": {"atoms": 40, "thickness_A": 36.0, "surface_cell": {"a": 6.68, "b": 6.68, "gamma": 90.0}}}, "ground_state": {"method": "r²SCAN", "program": "dft", "energy_above_hull_meV_per_atom": 0, "magnetic_order": "none"}, "notes_on_the_results": {"notes": ["The remaining notes are on the crystal's structure and ground state.", "At its size, the gap in r²SCAN is typically 20 to 40% too narrow, by our tests, and can be under half the real one."]}, "run_times": {"this_property": ["The learned potential PET-OMat, first guess at the structure, which DFT may not use (20 atoms): 8 s on 4 vCPUs (Intel Xeon).", "The learned potential PET-OMat, screening and relaxations of candidate slabs, 3 runs (at most 128 atoms): from 75 s (1 face) to 6.3 min (14 faces) on 16 vCPUs (AMD EPYC), summing to 9.2 min.", "r²SCAN relaxation in a fixed cell (40 atoms, 4 k-points, cell with vacuum, 6 steps): 39 s on 16 vCPUs (AMD EPYC).", "r²SCAN single point (40 atoms, 10 k-points, cell with vacuum): 77 s on 16 vCPUs (AMD EPYC).", "r²SCAN single point (20 atoms, 70 k-points): 98 s on 4 vCPUs (Intel Xeon 6975P-C).", "r²SCAN relaxation in a fixed cell, 8 runs (cell with vacuum): from 30 s (20 atoms, 16 k-points, 5 steps) to 5.5 min (120 atoms, 6 k-points, 5 steps) on 16 vCPUs (AMD EPYC), summing to 21 min.", "r²SCAN single point, 8 runs: from 18 s (40 atoms, 3 k-points, cell with vacuum) to 5.3 min (80 atoms, 18 k-points, cell with vacuum) on 16 vCPUs (AMD EPYC), summing to 15 min.", "r²SCAN single point (120 atoms, 18 k-points, cell with vacuum): 5.5 min on 32 vCPUs (AMD EPYC).", "r²SCAN single point, 2 runs (20 atoms): 30 s (9 k-points, cell with vacuum) and 41 s (50 k-points) on 4 vCPUs (AMD EPYC).", "r²SCAN single point with band energies, 2 runs (cell with vacuum): 87 s (40 atoms, 25 k-points, bands at 16 k-points) and 2.4 min (60 atoms, 10 k-points, bands at 10 k-points) on 16 vCPUs (AMD EPYC).", "r²SCAN single point with band energies, 2 runs (20 atoms, bands at 1 k-point): 28 s (16 k-points) and 41 s (36 k-points) on 4 vCPUs (AMD EPYC).", "HSE06 single point with band energies (20 atoms, 16 k-points, bands at 4 k-points): 62 s on 32 vCPUs (AMD EPYC).", "HSE06 single point, 3 runs (cell with vacuum): from 45 s (20 atoms, 9 k-points) to 9.2 min (80 atoms, 3 k-points) on 16 vCPUs (AMD EPYC), summing to 12 min.", "Together these used 20 vCPU-hours.", "These runs were for 4 cuts of its faces together."]}}